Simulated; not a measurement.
{"formula": "AgNbTeO6", "space_group": "P-31c", "property": "large polarons", "method": {"name": "r²SCAN, by Fröhlich's model and Feynman's solution of it, from the band masses, the Born charges and the vibrations at Γ", "program": "dft", "known_error": "In our tests on six simple semiconductors and halides, the electrons' coupling lay within 20% of the value that follows from measurements in five (listed by Devreese, arXiv:cond-mat/0004497) and was half of it in CuCl (whose measured phonon we took from memory), and holes, edges of d or f bands and compounds of Pb, Bi or Po weren't tested."}, "notes": ["The values leave out spin–orbit coupling.", "The remaining notes are on the crystal's structure and ground state.", "r²SCAN puts Cu's and Ag's filled d levels too high, so such a compound's gap is typically 0.8 to 1.5 eV too narrow, and can close."], "values": {"electron_frohlich_coupling": null, "electron_polaron_binding_meV": null, "electron_polaron_mass_m_e": null, "hole_frohlich_coupling": null, "hole_polaron_binding_meV": null, "hole_polaron_mass_m_e": null, "mean_longitudinal_polar_phonon_meV": null}, "structure": {"cell": {"a": 5.298, "c": 10.131}, "sites": [["Ag", "2b", 0, 0, 0], ["Nb", "2c", "1/3", "2/3", 0.25], ["Te", "2d", "2/3", "1/3", 0.25], ["O", "12i", 0.0096, 0.3876, 0.6441]], "relaxed_in": "r²SCAN", "starting_structure": "a calculated one from the Alexandria database"}, "ground_state": {"method": "r²SCAN", "program": "dft", "energy_above_hull_meV_per_atom": 37, "magnetic_order": "none"}, "notes_on_the_results": {"notes": ["A vibration at Γ is too near zero to tell whether the crystal would distort. It lies at 17i cm⁻¹, and its kinetic energy is 42% Te, 37% Nb and 12% Ag. The model can't be solved with that vibration. ε∞, which doesn't depend on the vibrations, is 4.75."]}, "run_times": {"this_property": ["r²SCAN DFPT Γ-point phonons, permittivity and Born charges with their ground state (18 atoms, 108 k-points, further k-points of its own for the field's response): 86 s on 16 vCPUs (AMD EPYC).", "r²SCAN DFPT Γ-point phonons with their ground state (18 atoms, 500 k-points): 2.7 min on 16 vCPUs (AMD EPYC).", "r²SCAN single point with band energies, 2 runs (18 atoms, 108 k-points): 11 s (bands at 98 k-points) and 12 s (bands at 56 k-points) on 16 vCPUs (AMD EPYC).", "r²SCAN single point with band energies, 3 runs (18 atoms, 108 k-points): from 13 s (bands at 12 k-points) to 15 s (bands at 15 k-points) on 4 vCPUs (AMD EPYC), summing to 42 s.", "Together these used 75 vCPU-minutes."]}}